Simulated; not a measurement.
{"formula": "CeGa", "space_group": "Cmcm", "property": "orbital make-up of the electronic states", "method": {"name": "r²SCAN, with Löwdin's projections of the states", "program": "our DFT code", "known_error": "In our tests on 61 crystals, our DFT code and VASP agreed within 0.05 eV on a centre and 1 point on a share nine times in ten, but another choice of orbitals often changes a share by 10 to 60% of itself, and typically moves a centre by 0.1 eV, or by 0.3 for an early metal's d and 0.7 for a metal's p."}, "notes": ["Our DFT code projects the states on free atoms' orbitals, made orthogonal by Löwdin's method, and our own script averages over energy, so counts and shares are approximate.", "A shell's centre is the mean energy of the middle 80% of its filled states, over all its element's atoms, and its marks are the means around their 10% and 90% points. Its count includes its share of the bonds, so a formally empty shell has one too.", "Energies are from the Fermi level, and states are counted down to −12 eV, or −17 for Ce 5d, Ga 4s and Ga 4p. A shell may have gaps between its marks, so its centre is a mean and needn't be a level. Weight in a distant band can pull a mark far out, and the centre too.", "Densities of states are of both spins, and are converged to about 5%, except beside narrow peaks and in dips. Those at the Fermi level are averaged over about 0.1 eV, so beside a steep edge they take in its tail.", "The rest of the states lies in shells that aren't named, such as most elements' outer s, or in no orbital, as between the atoms. Most metals' empty p shells aren't projected on, so their neighbours' counts and shares take in part of that weight.", "The d shell of Ce is wide enough to take in part of the neighbours' states, so its weight in the filled states and at the Fermi level can be too high.", "These states are calculated without spin–orbit coupling, which would split Ce 4f.", "The remaining notes are on the crystal's structure and ground state.", "r²SCAN leaves the 4f electron of trivalent Ce at the Fermi level, which can make an insulator a metal. A partly filled 4f shell has several states in r²SCAN, and a calculation can end in one that is up to 0.1 eV per atom above the lowest.", "r²SCAN can give a metal moments that are too large, or that the real one lacks, and can choose the wrong order."], "caution": "The crystal's structure or ground state is in some doubt; see the notes after the results.", "values": {"filled_shells": {"Ce 5d": {"electrons_per_atom": 2.1, "centre_eV": -1.39, "lower_mark_eV": -5.4, "upper_mark_eV": -0.2}, "Ce 4f": {"electrons_per_atom": 1.1, "centre_eV": -0.34, "lower_mark_eV": -0.9, "upper_mark_eV": -0.1}, "Ga 4s": {"electrons_per_atom": 1.1, "centre_eV": -5.9, "lower_mark_eV": -7.6, "upper_mark_eV": -3.2}, "Ga 4p": {"electrons_per_atom": 2.2, "centre_eV": -1.51, "lower_mark_eV": -5.1, "upper_mark_eV": -0.3}}, "states_at_the_fermi_level_per_eV_per_atom": 1.07, "mean_states_per_eV_per_atom_in_ranges_from_the_fermi_level": {"−1.5 to 0 eV": 1.31, "−0.3 to 0 eV": 1.73, "0 to 0.3 eV": 0.89, "0 to 1.5 eV": 3.05}, "shares_at_the_fermi_level_percent": {"Ce 4f": 40, "Ce 5d": 38, "Ga 4p": 18, "Ga 4s": 1, "the rest": 4}, "states_at_the_fermi_level_per_eV_per_atom_of_its_element": {"Ce 5d": 0.8, "Ce 4f": 0.86, "Ga 4s": 0.015, "Ga 4p": 0.38}}, "structure": {"cell": {"a": 4.478, "b": 11.274, "c": 4.176}, "sites": [["Ce", "4c", 0, 0.1423, 0.25], ["Ga", "4c", 0, 0.4319, 0.25]], "relaxed_in": "r²SCAN", "starting_structure": "a calculated one from the Materials Project"}, "ground_state": {"method": "r²SCAN", "program": "our DFT code", "energy_above_hull_meV_per_atom": 0, "magnetic_order": "ferromagnetic", "kind_of_order_is_decided_in_this_method": false}, "notes_on_the_results": {"notes": ["Within 1.5 eV of the Fermi level the density of states, per eV and atom and averaged over about 0.1 eV, is highest (7.86) at +1.45 eV. Within 1.5 eV of the Fermi level it is lowest (0.70) at the lower end of that range.", "The remaining notes are on the crystal's structure and ground state.", "Learned potentials relaxed some other structures of this formula and put them higher, and DFT didn't calculate them, so one may still be lower.", "The magnetic order is undecided, since the lowest states are too close to rank with confidence."]}, "run_times": {"this_property": ["Our DFT code, r²SCAN single point with density of states (4 atoms, 9×9×9 k-mesh, 16×16×16 k-mesh for the density of states, spin-polarised): 26 s on 16 vCPUs (AMD EPYC)."]}}